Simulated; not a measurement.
{"formula": "SrAl2Se2S2", "space_group": "Cccm", "property": "infrared spectrum", "method": {"name": "r²SCAN+rVV10, from the harmonic vibrations at Γ and the Born charges, with the response to a field in r²SCAN", "program": "dft", "known_error": "In our tests of r²SCAN on 200 measured infrared and Raman lines of 41 crystals, half of the frequencies were within 1.6% and nine in ten within 7%, soft ones worst, but no intensity was compared with a measurement."}, "notes": ["By symmetry, the optical modes are 5Ag + 6B1g + 5B2g + 5B3g, seen in Raman spectra alone; 3B1u + 6B2u + 6B3u, seen in infrared spectra alone; and 3Au, seen in neither.", "Only a few kinds of bond are examined in naming a mode's motion, so it may also stretch others.", "The lines are at their harmonic, transverse frequencies. Stability away from Γ wasn't calculated. Intensities are areas, averaged over directions and for a mole of the formula as it's written. A relative one has the largest as 100, and is null where symmetry forbids the line. Brackets give the direction of the field that is absorbed. Only the main shares of the kinetic energy are given.", "The remaining notes are on the crystal's structure and ground state.", "The gap in r²SCAN+rVV10 is typically 20 to 30% too narrow, by our tests."], "structure": {"cell": {"a": 6.079, "b": 10.658, "c": 10.779}, "sites": [["Sr", "4a", 0, 0, 0.25], ["Al", "8l", 0.0076, 0.2616, 0], ["Se", "8k", 0.25, 0.25, 0.3322], ["S", "8l", 0.231, 0.0893, 0]], "relaxed_in": "r²SCAN+rVV10", "starting_structure": "a calculated one, made by putting other elements into a structure from the Materials Project or the Crystallography Open Database and relaxing it with the learned potential PET-OMat"}, "values": {"infrared_active_lines": 15, "strongest_line_cm-1": 377, "its_intensity_km_per_mol": 961, "total_intensity_km_per_mol": 2510, "highest_polar_longitudinal_frequency_cm-1": 487, "lines": [{"frequency_cm-1": 52, "symmetry": "B3g", "relative_intensity": null, "raman_active": true, "kinetic_energy": "Sr 71%, Se 26%"}, {"frequency_cm-1": 59, "symmetry": "B3u (∥ a)", "relative_intensity": 0, "raman_active": false, "kinetic_energy": "Se 55%, Sr 22%"}, {"frequency_cm-1": 62, "symmetry": "B2g", "relative_intensity": null, "raman_active": true, "kinetic_energy": "Se 62%, Sr 35%"}, {"frequency_cm-1": 78, "symmetry": "B2u (∥ b)", "relative_intensity": 0, "raman_active": false, "kinetic_energy": "Se 53%, S 23%, Al 21%"}, {"frequency_cm-1": 88, "symmetry": "B3g", "relative_intensity": null, "raman_active": true, "kinetic_energy": "Se 77%"}, {"frequency_cm-1": 91, "symmetry": "B3u (∥ a)", "relative_intensity": 3, "raman_active": false, "kinetic_energy": "Sr 47%, S 22%, Al 19%"}, {"frequency_cm-1": 91, "symmetry": "Au", "relative_intensity": null, "raman_active": false, "kinetic_energy": "Se 71%, Al 22%"}, {"frequency_cm-1": 104, "symmetry": "B1u (∥ c)", "relative_intensity": 8, "raman_active": false, "kinetic_energy": "Sr 71%, Se 24%"}, {"frequency_cm-1": 118, "symmetry": "B2g", "relative_intensity": null, "raman_active": true, "kinetic_energy": "Se 52%, Sr 35%"}, {"frequency_cm-1": 122, "symmetry": "B1g", "relative_intensity": null, "raman_active": true, "kinetic_energy": "Sr 99%"}, {"frequency_cm-1": 129, "symmetry": "B2u (∥ b)", "relative_intensity": 9, "raman_active": false, "kinetic_energy": "Sr 59%, S 25%, Al 16%"}, {"frequency_cm-1": 132, "symmetry": "B3g", "relative_intensity": null, "raman_active": true, "kinetic_energy": "Se 73%, Sr 15%"}, {"frequency_cm-1": 143, "symmetry": "B2g", "relative_intensity": null, "raman_active": true, "kinetic_energy": "S 43%, Se 33%, Sr 16%"}, {"frequency_cm-1": 157, "symmetry": "B3g", "relative_intensity": null, "raman_active": true, "kinetic_energy": "S 93%"}, {"frequency_cm-1": 159, "symmetry": "B2u (∥ b)", "relative_intensity": 5, "raman_active": false, "kinetic_energy": "Se 54%, S 21%"}, {"frequency_cm-1": 160, "symmetry": "B3u (∥ a)", "relative_intensity": 1, "raman_active": false, "kinetic_energy": "Se 45%, S 31%, Al 17%"}, {"frequency_cm-1": 165, "symmetry": "B2g", "relative_intensity": null, "raman_active": true, "kinetic_energy": "S 52%, Se 30%"}, {"frequency_cm-1": 171, "symmetry": "B1g", "relative_intensity": null, "raman_active": true, "kinetic_energy": "S 51%, Al 49%"}, {"frequency_cm-1": 176, "symmetry": "Ag", "relative_intensity": null, "raman_active": true, "kinetic_energy": "S 51%, Al 49%"}, {"frequency_cm-1": 185, "symmetry": "Au", "relative_intensity": null, "raman_active": false, "kinetic_energy": "S 88%"}, {"frequency_cm-1": 192, "symmetry": "B1u (∥ c)", "relative_intensity": 11, "raman_active": false, "kinetic_energy": "S 80%"}, {"frequency_cm-1": 193, "symmetry": "B1g", "relative_intensity": null, "raman_active": true, "kinetic_energy": "Se 91%"}, {"frequency_cm-1": 198, "symmetry": "Ag", "relative_intensity": null, "raman_active": true, "kinetic_energy": "Se 89%"}, {"frequency_cm-1": 237, "symmetry": "B3u (∥ a)", "relative_intensity": 2, "raman_active": false, "kinetic_energy": "S 46%, Se 42%"}, {"frequency_cm-1": 242, "symmetry": "B2u (∥ b)", "relative_intensity": 1, "raman_active": false, "kinetic_energy": "Se 47%, S 42%"}, {"frequency_cm-1": 301, "symmetry": "B3g", "relative_intensity": null, "raman_active": true, "kinetic_energy": "Al 82%, Se 18%", "motion": "stretches Al–Se"}, {"frequency_cm-1": 304, "symmetry": "B2g", "relative_intensity": null, "raman_active": true, "kinetic_energy": "Al 78%, Se 22%", "motion": "stretches Al–Se"}, {"frequency_cm-1": 321, "symmetry": "Ag", "relative_intensity": null, "raman_active": true, "kinetic_energy": "S 71%, Al 22%"}, {"frequency_cm-1": 327, "symmetry": "B1g", "relative_intensity": null, "raman_active": true, "kinetic_energy": "S 75%, Al 18%"}, {"frequency_cm-1": 367, "symmetry": "Ag", "relative_intensity": null, "raman_active": true, "kinetic_energy": "Al 51%, S 48%", "motion": "stretches Al–S"}, {"frequency_cm-1": 369, "symmetry": "B1g", "relative_intensity": null, "raman_active": true, "kinetic_energy": "Al 51%, S 49%", "motion": "stretches Al–S"}, {"frequency_cm-1": 370, "symmetry": "B1u (∥ c)", "relative_intensity": 50, "raman_active": false, "kinetic_energy": "Al 80%, Se 18%", "motion": "stretches Al–Se"}, {"frequency_cm-1": 377, "symmetry": "B3u (∥ a)", "relative_intensity": 100, "raman_active": false, "kinetic_energy": "Al 65%, S 33%", "motion": "stretches Al–S"}, {"frequency_cm-1": 377, "symmetry": "B2u (∥ b)", "relative_intensity": 6, "raman_active": false, "kinetic_energy": "Al 65%, S 33%", "motion": "stretches Al–S"}, {"frequency_cm-1": 411, "symmetry": "Au", "relative_intensity": null, "raman_active": false, "kinetic_energy": "Al 77%, Se 17%", "motion": "stretches Al–Se"}, {"frequency_cm-1": 453, "symmetry": "B2u (∥ b)", "relative_intensity": 44, "raman_active": false, "kinetic_energy": "Al 61%, S 39%", "motion": "stretches Al–S"}, {"frequency_cm-1": 454, "symmetry": "B3u (∥ a)", "relative_intensity": 21, "raman_active": false, "kinetic_energy": "Al 62%, S 38%", "motion": "stretches Al–S"}, {"frequency_cm-1": 482, "symmetry": "Ag", "relative_intensity": null, "raman_active": true, "kinetic_energy": "Al 70%, S 28%", "motion": "stretches Al–S and Al–Se"}, {"frequency_cm-1": 488, "symmetry": "B1g", "relative_intensity": null, "raman_active": true, "kinetic_energy": "Al 75%, S 22%", "motion": "stretches Al–S and Al–Se"}]}, "ground_state": {"method": "r²SCAN+rVV10", "program": "dft", "energy_above_hull_meV_per_atom": 11, "magnetic_order": "none"}, "notes_on_the_results": {"notes": ["The Born charges, as means over directions and each element's atoms, are 2.54 for Sr, 2.41 for Al, −1.74 for Se and −1.94 for S. A line's dipole needn't follow from the mean Born charges, since their principal values run from 1.94 to 2.93 for Sr, from 1.83 to 3.27 for Al, from −2.06 to −1.22 for Se and from −2.37 to −1.57 for S."]}, "run_times": {"this_property": ["r²SCAN+rVV10 finite-difference Γ-point phonons with their ground state (14 atoms, 32 k-points): 47 s on 16 vCPUs (AMD EPYC).", "r²SCAN DFPT permittivity and Born charges with their ground state (14 atoms, 32 k-points, further k-points of its own for the field's response): 21 s on 16 vCPUs (AMD EPYC).", "Together these used 18 vCPU-minutes."]}}